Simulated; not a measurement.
{"formula": "Ta2RuSi2", "space_group": "P4/mbm", "property": "Mössbauer parameters", "of": {"nucleus": "99Ru"}, "method": {"name": "r²SCAN", "program": "dft", "known_error": "In our tests its isomer shifts missed 11 measured ones by 0.06 mm/s on average, of a range of 1.9."}, "notes": ["The parameters are for atoms at rest. Velocities are for the γ ray of 89.4 keV. The coupling is eQVzz, for the excited level's tabulated quadrupole moment Q of +231 mb (Stone, IAEA, INDC(NDS)-0833, 2021).", "The isomer shift is against Ru metal, from the density at the nucleus by a straight line that is fitted to the measured shifts of 11 sites. Four of those are complex ions, which we calculated in salts of our own choice. We haven't compared this nucleus's calculated couplings with measured ones.", "Spin–orbit coupling is left out, which can move the gradients at and beside Ta. In our tests it moved some heavy elements' by next to nothing, and Bi's in Bi₂Se₃ by over half."], "structure": {"cell": {"a": 6.058, "c": 4.071}, "sites": [["Ta", "4g", 0.1604, 0.6604, 0], ["Ru", "2b", 0, 0, 0.5], ["Si", "4h", 0.362, 0.862, 0.5]], "relaxed_in": "r²SCAN", "starting_structure": "a calculated one from the Alexandria database"}, "values": {"sites": {"Ru": {"isomer_shift_mm_per_s": -0.25, "quadrupole_coupling_mm_per_s": -0.07, "Vzz_1e21_V_per_m2": -0.94, "asymmetry": 0, "Vzz_axis": "along c"}}}, "ground_state": {"method": "r²SCAN", "program": "dft", "energy_above_hull_meV_per_atom": 72, "magnetic_order": "none"}, "notes_on_the_results": {"notes": ["By Löwdin's projections, Ru's d orbitals hold 7.50 electrons, and dxy + dx²−y² − (dxz + dyz)/2 − dz² is −0.14, with z along the axis of Vzz. These counts move charge from anions to cations, so they compare only between sites with like neighbours, and to about 0.03 electron. A positive imbalance makes Vzz more positive, but uneven p orbitals, which aren't counted, often outweigh it."]}, "run_times": {"this_property": ["r²SCAN single point with electric field gradients (10 atoms, 2,600 k-points): 13 s on 16 vCPUs (AMD EPYC).", "r²SCAN single point with electric field gradients (10 atoms, 1,296 k-points): 22 s on 4 vCPUs (AMD EPYC).", "r²SCAN single point (10 atoms, 588 k-points): 20 s on 4 vCPUs (AMD EPYC).", "Together these used 6.3 vCPU-minutes."]}}